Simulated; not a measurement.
{"formula": "Cs2RbSiF7", "space_group": "Cmmm", "property": "relaxed structure and formation energy", "method": {"name": "r²SCAN", "program": "dft", "known_error": "On oxides and halides in our tests, it missed measured formation enthalpies by 0.07 eV per atom and volumes by 1% on average. Its competing phases and elements may have used any of our builds. Put on one zero, their energies agreed within 0.13 meV per atom in nine of ten, but about one magnetic run in fifty ended in another state."}, "notes": ["A learned potential took the relaxation's first steps, and DFT finished it. No distortion of lower symmetry was looked for, except any that an order of spins or orbitals brings, so the crystal may be unstable against one.", "The hull is built from a list of measured and predicted phases of these elements, in the same method. Most of those were relaxed by a learned potential and then loosely by DFT, which in a few left the potential's cell as it was.", "A label such as Cs1 counts that element's sites, in the structure's order.", "The formation energy is relative to bcc Cs, bcc Rb, diamond Si and F₂ molecules.", "Our list of phases has no other structure of this formula, so none was compared.", "The relaxed crystal is itself among the listed phases, one from the Materials Project.", "The gap of a halide in r²SCAN is typically 25 to 35% too narrow, by our tests."], "structure": {"cell": {"a": 11.428, "b": 11.654, "c": 6.024}, "sites": [["Cs", "4e", 0.25, 0.25, 0], ["Cs", "4j", 0, 0.1936, 0.5], ["Rb", "4h", 0.3062, 0, 0.5], ["Si", "2a", 0, 0, 0], ["Si", "2b", 0.5, 0, 0], ["F", "4f", 0.25, 0.25, 0.5], ["F", "4g", 0.3518, 0, 0], ["F", "4i", 0, 0.1452, 0], ["F", "8n", 0, 0.3977, 0.2012], ["F", "8o", 0.1053, 0, 0.2001]], "relaxed_in": "r²SCAN", "before_relaxation": {"source": "a calculated one from the Materials Project", "space_group": "Cmmm", "cell": {"a": 11.722, "b": 11.843, "c": 6.136}, "sites": [["Cs", "4e", 0.25, 0.25, 0], ["Cs", "4j", 0, 0.1946, 0.5], ["Rb", "4h", 0.3049, 0, 0.5], ["Si", "2a", 0, 0, 0], ["Si", "2b", 0.5, 0, 0], ["F", "4f", 0.25, 0.25, 0.5], ["F", "4g", 0.3532, 0, 0], ["F", "4i", 0, 0.1454, 0], ["F", "8n", 0, 0.3978, 0.2006], ["F", "8o", 0.1041, 0, 0.1998]]}}, "values": {"formation_energy_eV_per_atom": -3.327, "energy_above_hull_meV_per_atom": 5, "cohesive_energy_eV_per_atom": 4.5, "band_gap_eV": 6.6, "gap_is_direct": true, "least_direct_gap_eV": 6.6, "density_g_per_cm3": 4.24, "volume_Å3_per_atom": 18.23, "magnetic_order": "none", "dimensions_of_bonding": 3, "is_polar": false, "nearest_neighbours_Å": {"Si–F": 1.69, "Rb–F": 2.92, "Cs–F": 2.93}, "neighbours": {"Cs1": "6 F (2 at 3.01, 2 at 3.11 and 2 at 3.14 Å) [CsF₆ octahedron; 8 more F at 3.55 to 3.56 Å]", "Cs2": "10 F at 2.93 to 3.13 Å", "Rb": "10 F at 2.92 to 3.09 Å", "Si1 and Si2": "6 F at 1.69 to 1.70 Å [SiF₆ octahedron]", "F1": "4 Cs (2 at 2.93 and 2 at 3.01 Å) and 2 Rb at 2.98 Å", "F2": "1 Si at 1.69 Å, 2 Rb at 3.06 Å and 2 Cs at 3.14 Å", "F3": "1 Si at 1.69 Å and 4 Cs (2 at 3.06 and 2 at 3.11 Å)", "F4": "1 Si at 1.70 Å, 1 Cs at 2.98 Å and 2 Rb at 3.09 Å", "F5": "1 Si at 1.70 Å, 1 Rb at 2.92 Å and 2 Cs at 3.13 Å"}, "shortest_distances_of_other_pairs_Å": {"Rb–Si": 3.74, "Cs–Si": 3.76}, "lowest_mixture_of_other_formulas": [{"formula": "Cs3SiF7", "space_group": "P4/mbm", "share_of_atoms": 0.5, "formation_energy_eV_per_atom": -3.332, "structure_is_from": "the Materials Project"}, {"formula": "CsRb2SiF7", "space_group": "P4/mbm", "share_of_atoms": 0.5, "formation_energy_eV_per_atom": -3.332, "structure_is_from": "the Materials Project"}], "energy_above_that_mixture_meV_per_atom": 5}, "notes_on_the_results": {"notes": ["No moments survive from a start with parallel spins.", "The band gap is direct, at Γ."]}, "run_times": {"relaxation_and_ground_state": ["The learned potential PET-MAD, first guess at the structure, which DFT may not use (22 atoms): 13 s on 4 vCPUs (AMD EPYC).", "r²SCAN single point, 2 runs (22 atoms): 27 s (96 k-points) and 37 s (24 k-points, spin-polarised) on 4 vCPUs (Intel Xeon).", "r²SCAN relaxation (22 atoms, 24 k-points, 5 steps): 5 s on 16 vCPUs (AMD EPYC).", "r²SCAN single point with band energies (22 atoms, 24 k-points, bands at 33 k-points): 6 s on 16 vCPUs (AMD EPYC).", "r²SCAN single point with band energies (22 atoms, 24 k-points, bands at 9 k-points): 18 s on 4 vCPUs (Intel Xeon).", "Together these used 9.3 vCPU-minutes."]}}